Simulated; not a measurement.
{"formula": "EuPaIr2", "space_group": "Pmmn", "property": "orbital make-up of the electronic states", "method": {"name": "r²SCAN, with Löwdin's projections of the states", "program": "our DFT code", "known_error": "In our tests on 61 crystals, our DFT code and VASP agreed within 0.05 eV on a centre and 1 point on a share nine times in ten, but another choice of orbitals often changes a share by 10 to 60% of itself, and typically moves a centre by 0.1 eV, or by 0.3 for an early metal's d and 0.7 for a metal's p."}, "notes": ["Our DFT code projects the states on free atoms' orbitals, made orthogonal by Löwdin's method, and our own script averages over energy, so counts and shares are approximate.", "A shell's centre is the mean energy of the middle 80% of its filled states, over all its element's atoms, and its marks are the means around their 10% and 90% points. Its count includes its share of the bonds, so a formally empty shell has one too.", "Energies are from the Fermi level, and states are counted down to −12 eV, or −17 for Eu 5d and Pa 6d. A shell may have gaps between its marks, so its centre is a mean and needn't be a level. Weight in a distant band can pull a mark far out, and the centre too.", "In reality the 5f states of Pa are much changed by spin–orbit coupling and by correlation, which are left out, so their figures are only a rough guide.", "Densities of states are of both spins, and are converged to about 5%, except beside narrow peaks and in dips. Those at the Fermi level are averaged over about 0.1 eV, so beside a steep edge they take in its tail.", "The rest of the states lies in shells that aren't named, such as most elements' outer s, or in no orbital, as between the atoms. Most metals' empty p shells aren't projected on, so their neighbours' counts and shares take in part of that weight.", "The d shells of Eu and Pa are wide enough to take in part of the neighbours' states, so their weight in the filled states and at the Fermi level can be too high.", "These states are calculated without spin–orbit coupling, which would split Eu 4f and Ir 5d.", "The remaining notes are on the crystal's structure and ground state.", "Few compounds of Pa have been made, so a missing competing phase is likelier than usual.", "r²SCAN puts Eu's filled 4f levels too high, which narrows the gap of a compound of divalent Eu or closes it, and its volume can be 5% too small. It also binds trivalent Eu too weakly, by about 0.6 eV for each Eu atom beyond its usual error, in our test against measurement.", "DFT can miss strong correlation in the 5f bands of protactinium, so the real states at the Fermi level may be quite different.", "r²SCAN can choose the wrong magnetic order in a metal."], "caution": "The crystal's structure or ground state is in some doubt; see the notes after the results.", "values": {"filled_shells": {"Eu 5d": {"electrons_per_atom": 1.6, "centre_eV": -2.52, "lower_mark_eV": -4.4, "upper_mark_eV": -0.4}, "Eu 4f": {"electrons_per_atom": 6.8, "centre_eV": -0.33, "lower_mark_eV": -0.5, "upper_mark_eV": -0.2}, "Pa 6d": {"electrons_per_atom": 3.0, "centre_eV": -3.29, "lower_mark_eV": -4.8, "upper_mark_eV": -0.7}, "Pa 5f": {"electrons_per_atom": 1.6, "centre_eV": -2.28, "lower_mark_eV": -3.8, "upper_mark_eV": -0.3}, "Ir 5d": {"electrons_per_atom": 7.8, "centre_eV": -3.02, "lower_mark_eV": -4.3, "upper_mark_eV": -1.7}}, "states_at_the_fermi_level_per_eV_per_atom": 0.87, "mean_states_per_eV_per_atom_in_ranges_from_the_fermi_level": {"−1.5 to 0 eV": 1.59, "−0.3 to 0 eV": 2.63, "0 to 0.3 eV": 0.75, "0 to 1.5 eV": 1.8}, "shares_at_the_fermi_level_percent": {"Eu 4f": 26, "Pa 5f": 19, "Pa 6d": 16, "Eu 5d": 14, "Ir 5d": 8, "the rest": 17}, "states_at_the_fermi_level_per_eV_per_atom_of_its_element": {"Eu 5d": 0.5, "Eu 4f": 0.92, "Pa 6d": 0.56, "Pa 5f": 0.65, "Ir 5d": 0.14}}, "structure": {"origin_choice": 2, "cell": {"a": 4.3, "b": 5.674, "c": 7.732}, "sites": [["Eu", "2a", 0.25, 0.25, 0.0763], ["Pa", "2b", 0.25, 0.75, 0.4179], ["Ir", "4e", 0.25, 0.0002, 0.7199]], "relaxed_in": "r²SCAN", "starting_structure": "a guess, made by putting other elements into another crystal's structure, and relaxing or resizing it with learned potentials"}, "ground_state": {"method": "r²SCAN", "program": "our DFT code", "energy_above_hull_meV_per_atom": 0, "magnetic_order": "antiferromagnetic", "kind_of_order_is_decided_in_this_method": false}, "notes_on_the_results": {"notes": ["Within 1.5 eV of the Fermi level the density of states, per eV and atom and averaged over about 0.1 eV, is highest (6.30) at −0.30 eV. It stays above half of that from −0.47 to −0.18 eV. Within 1.5 eV of the Fermi level it is lowest (0.28) at −0.90 eV.", "The remaining notes are on the crystal's structure and ground state.", "The magnetic order is undecided, since the lowest states are too close to rank with confidence.", "Spin–orbit coupling takes the ground state's density of states at the Fermi level from 0.87 to 1.06 per eV per atom. So large a change may come from a sharp peak, and is then unreliable."]}, "run_times": {"this_property": ["Our DFT code, r²SCAN single point with density of states (16 atoms, 144 k-points, 900-point k-mesh for the density of states, spin-polarised): 3.9 min on 16 vCPUs (Intel Xeon)."]}}